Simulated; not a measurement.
{"formula": "MgIr3In2", "space_group": "P4/mmm", "property": "Mössbauer parameters", "of": {"nucleus": "193Ir"}, "method": {"name": "r²SCAN", "program": "dft", "known_error": "These runs use's own PAW data, which differ from the ground state's."}, "notes": ["Spin–orbit coupling is left out, which can move the gradients at and beside Ir and In. In our tests it moved some heavy elements' by next to nothing, and Bi's in Bi₂Se₃ by over half."], "caution": "Some of these results are doubtful; see the notes after them.", "structure": {"cell": {"a": 3.188, "c": 9.474}, "sites": [["Mg", "1a", 0, 0, 0], ["Ir", "1d", 0.5, 0.5, 0.5], ["Ir", "2h", 0.5, 0.5, 0.1599], ["In", "2g", 0, 0, 0.3258]], "relaxed_in": "r²SCAN", "starting_structure": "a guess, made by putting other elements into a known structure and scaling its cell"}, "values": {"sites": {"Ir1": {"isomer_shift_mm_per_s": -1.66, "quadrupole_splitting_mm_per_s": -0.38, "Vzz_1e21_V_per_m2": -2.47, "asymmetry": 0, "Vzz_axis": "along c"}, "Ir2": {"isomer_shift_mm_per_s": -1.04, "quadrupole_splitting_mm_per_s": -0.31, "Vzz_1e21_V_per_m2": -1.99, "asymmetry": 0, "Vzz_axis": "along c (towards a neighbouring Ir)"}}, "mean_isomer_shift_mm_per_s": -1.25}, "ground_state": {"method": "r²SCAN", "program": "dft", "energy_above_hull_meV_per_atom": 49, "magnetic_order": "none"}, "notes_on_the_results": {"notes": ["The parameters are for atoms at rest. Velocities are for the γ ray of 73 keV. The splitting has the sign of eQVzz, for the ground level's tabulated quadrupole moment Q of +751 mb (Stone, IAEA, INDC(NDS)-0833, 2021). A site's number counts its element's sites in the structure's order.", "At Ir1, a coarser mesh of k-points changes the quadrupole splitting by 0.04 mm/s.", "At Ir2, a coarser mesh of k-points changes the quadrupole splitting by 0.05 mm/s.", "By Löwdin's projections in the DFT code, Ir1's d orbitals hold 8.25 electrons, and dxy + dx²−y² − (dxz + dyz)/2 − dz² is −0.01, with z along the axis of Vzz; Ir2's d orbitals hold 8.39 electrons, and dxy + dx²−y² − (dxz + dyz)/2 − dz² is −0.01, with z along the axis of Vzz. These counts move charge from anions to cations, so they compare only between sites with like neighbours, and to about 0.03 electron. A positive imbalance makes Vzz more positive, but uneven p orbitals, which aren't counted, often outweigh it.", "The isomer shift is against Ir metal, from the density at the nucleus by a straight line that is fitted to the measured shifts of 7 sites. So few sites make the known error itself unsure, and five of them are complex ions, which we calculated in salts of our own choice."]}, "run_times": {"this_property": ["r²SCAN single point with electric field gradients (6 atoms, 3,888 k-points): 1.8 min on 4 vCPUs (Intel Xeon).", "r²SCAN single point with electric field gradients on a coarser k-mesh as a check (6 atoms, 1,960 k-points): 31 s on 4 vCPUs (Intel Xeon).", "r²SCAN single point (6 atoms, 968 k-points): 15 s on 4 vCPUs (AMD EPYC).", "Together these used 10 vCPU-minutes."]}}